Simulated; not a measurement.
{"formula": "Tl3Cd2NiF9", "space_group": "P-3m1", "property": "Bader charges", "method": {"name": "r²SCAN+U (U = 2.4 eV on Ni), with Bader's analysis of the density", "program": "our DFT code", "known_error": "In our tests on over 100 crystals, our DFT code's and VASP's mean charges of an element differed by 0.01 e in the median, and by about 0.3 e at most, in perchlorates, where our DFT code's match a calculation with all the electrons."}, "notes": ["A Bader charge is not an oxidation state: in a salt it's usually smaller, and in an alloy it also counts how the atoms share the space.", "Our own script averages the atoms' charges, and gives any maximum of the density on a bond between two like atoms of a non-metal or metalloid to those atoms.", "The values leave out spin–orbit coupling.", "The remaining notes are on the crystal's structure and ground state.", "In our tests on five chlorides and bromides, the gap in r²SCAN with a U was up to 1.5 eV too narrow. We have tested no fluoride, whose gap may be several eV too narrow.", "With spin–orbit coupling a gap in r²SCAN+U is usually too narrow, so it needn't be nearer the real one than the gap without.", "r²SCAN+U can choose the wrong magnetic order, or give one to a crystal that really has none."], "caution": "The crystal's structure or ground state is in some doubt; see the notes after the results.", "values": {"mean_charges_e": {"Tl": 0.89, "Cd": 1.5, "Ni": 1.5, "F": -0.79}, "mean_basin_volumes_Å3": {"Tl": 26.7, "Cd": 13.4, "Ni": 8.6, "F": 13.5}}, "structure": {"cell": {"a": 6.066, "c": 7.445}, "sites": [["Tl", "1a", 0, 0, 0], ["Tl", "2d", "1/3", "2/3", 0.3324], ["Cd", "2d", "1/3", "2/3", 0.8195], ["Ni", "1b", 0, 0, 0.5], ["F", "3e", 0.5, 0, 0], ["F", "6i", 0.1572, 0.8428, 0.6549]], "relaxed_in": "r²SCAN+U (U = 2.4 eV on Ni)", "starting_structure": "a calculated one from the Alexandria database"}, "ground_state": {"method": "r²SCAN+U", "program": "our DFT code", "energy_above_hull_meV_per_atom": 0, "magnetic_order": "antiferromagnetic"}, "notes_on_the_results": {"notes": ["The remaining notes are on the crystal's structure and ground state.", "The ground state's band edges weren't searched for again with spin–orbit coupling, so its gap with that may be too wide."]}, "run_times": {"this_property": ["Our DFT code, r²SCAN+U single point with Bader charges (30 atoms, 72 k-points, spin-polarised): 59 s on 16 vCPUs (Intel Xeon)."]}}